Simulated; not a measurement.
{"formula": "C14H10N2O", "space_group": "P-1", "property": "effective masses", "method": {"name": "r²SCAN+rVV10 without spin–orbit coupling or phonons, as the bare bands' conductivity masses, averaged over each edge's carriers at 300 K", "program": "The DFT code and BoltzTraP2 26.3.1"}, "notes": ["A carrier's mass is the harmonic mean over directions.", "The distance to the next band is the least at one k-point, among the states within 0.1 eV of the edge.", "A density-of-states mass gives the effective density of states at 300 K, and can lie under the conductivity mass where a band isn't parabolic.", "Coordinates of k are in the reciprocal axes of the conventional cell.", "The remaining notes are on the crystal's structure and ground state.", "In a crystal of molecules, the gap in r²SCAN+rVV10 was typically 35 to 45% narrower than by G₀W₀ in our tests."], "values": {"electron_mass_mₑ": 4.8, "electron_masses_by_direction_mₑ": {"at 16° from b": 2.7, "at 8° from the normal to the bc plane": 7.3, "at 16° from the normal to the ab plane": 8.6}, "electron_density_of_states_mass_mₑ": 6.0, "effective_density_of_conduction_states_at_300_K_per_cm3": 3.7e+20, "conduction_bottom_at": "near k = (0.36, 0.44, 0.13)", "distance_to_the_next_conduction_band_eV": 0.06, "hole_mass_mₑ": 10, "hole_masses_by_direction_mₑ": {"at 4° from [110]": 5.3, "at 4° from [1−10]": 14, "at 4° from the normal to the ab plane": 36}, "hole_density_of_states_mass_mₑ": 7.6, "effective_density_of_valence_states_at_300_K_per_cm3": 5.2e+20, "valence_top_at": "zone-boundary point k = (0.5, 0.5, 0.5)", "distance_to_the_next_valence_band_eV": 0.06}, "structure": {"cell": {"a": 7.802, "b": 8.614, "c": 8.761, "alpha": 67.04, "beta": 73.76, "gamma": 74.84}, "sites": [["C", "2i", 0.0026, 0.3322, 0.2183], ["C", "2i", 0.0464, 0.9311, 0.7889], ["C", "2i", 0.0517, 0.5148, 0.7412], ["C", "2i", 0.0635, 0.5961, 0.2152], ["C", "2i", 0.11, 0.7912, 0.7345], ["C", "2i", 0.1295, 0.0446, 0.1171], ["C", "2i", 0.179, 0.3061, 0.121], ["C", "2i", 0.245, 0.5657, 0.1226], ["C", "2i", 0.2428, 0.1607, 0.0733], ["C", "2i", 0.2911, 0.7762, 0.625], ["C", "2i", 0.3194, 0.743, 0.475], ["C", "2i", 0.392, 0.2082, 0.4455], ["C", "2i", 0.4412, 0.8015, 0.6638], ["C", "2i", 0.4918, 0.7343, 0.3752], ["H", "2i", 0.0195, 0.711, 0.248], ["H", "2i", 0.1333, 0.0249, 0.7531], ["H", "2i", 0.188, 0.484, 0.6743], ["H", "2i", 0.18, 0.9315, 0.0807], ["H", "2i", 0.2084, 0.7267, 0.4342], ["H", "2i", 0.2745, 0.1864, 0.4181], ["H", "2i", 0.38, 0.1414, 0.0024], ["H", "2i", 0.4205, 0.3992, 0.01], ["H", "2i", 0.4272, 0.8281, 0.7783], ["H", "2i", 0.4866, 0.2939, 0.7398], ["O", "2i", 0.3594, 0.6601, 0.0839], ["N", "2i", 0.2888, 0.4245, 0.0752], ["N", "2i", 0.3641, 0.2418, 0.5878]], "relaxed_in": "r²SCAN+rVV10", "starting_structure": "a measured one from the Crystallography Open Database"}, "ground_state": {"method": "r²SCAN+rVV10", "program": "dft", "energy_above_hull_meV_per_atom": 184, "magnetic_order": "none"}, "notes_on_the_results": {"on_the_method": {"known_error": "We have no test on crystals of molecules or on bands as narrow as its electrons' and holes', whose masses depend strongly on the functional, and whose real carriers often hop as small polarons."}}, "run_times": {"this_property": ["r²SCAN+rVV10 single point with band energies, 5 runs (54 atoms, 3×3×3 k-mesh): from 17 s (bands at 1 k-point) to 43 s (bands at 290 k-points) on 16 vCPUs, summing to 2.5 min.", "BoltzTraP2, band interpolation and Boltzmann transport (54 atoms, 6 bands, 324 irreducible k-points): 3 s on 4 vCPUs (AMD EPYC).", "Together these used 40 vCPU-minutes."]}}